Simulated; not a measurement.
{"formula": "Zn2MoO4(TeO3)", "space_group": "P2_1", "property": "point defect", "of": {"defect": "Te on Mo's site"}, "method": {"name": "r²SCAN supercell at one k-point, searched from several starting structures in PBEsol, relaxed in VASP, given its energies by single points in our DFT code, corrected for its size, and set against HSE06's band edges", "program": "VASP 6.6.1 for the supercells' structures, with our DFT code for their energies, our DFT code for the band edges and the permittivity, and pydefect 0.10.1 for the correction", "known_error": "This sort of defect wasn't checked systematically, but donors' levels deeper than 0.1 eV were 0.4 eV from measured ones on average, and anion vacancies' 0.6 eV; formation energies were 0.5 eV off for Schottky and Frenkel pairs, nearly all in halides, and a like calculation of neutral oxygen vacancies was 0.8 eV off. All those tests but the oxygen vacancies' had VASP's energies for the supercells, and not our DFT code's. The cells weren't relaxed again in our DFT code, which would usually change the energies only slightly. A capture's relaxation and emission peak are more sensitive to that."}, "notes": ["Charges from +2 to −2 were calculated, in a supercell of 66 atoms whose images lie 9.6 Å apart. There, at one mean-value k-point, away from Γ, VASP relaxed 18 defect structures with PBEsol, and then, with r²SCAN, the best at each charge that the defect held. A relaxation stops, often at its first step in the second functional, once it is predicted to gain under 4 meV more in the first or 8 meV in the second, and that gain is counted. One that runs out of steps may have up to 50 meV left. The size correction (after Kumagai and Oba) uses a static permittivity of 9.0 to 11.9 by axis.", "An electron that might trap itself beside it wasn't sought. Only the nearest neighbours are listed, so longer bonds may be left out. In such a compound of Mo, HSE06's gap may be too wide as well as too narrow, and the levels' depths err with it. The edges' error also passes into the formation energies of charged states, and of those with a shallow or localised carrier.", "The remaining notes are on the crystal's structure and ground state.", "In a wide-gap oxide of Ti, V, Nb, Ta, Mo or W, the gap in r²SCAN is typically 0 to 15% below the measured edge of absorption, by our tests."], "caution": "Some of these results are doubtful; see the notes after them.", "values": {"host_band_gap_eV": 4.8, "stable_charges": [0, -2], "further_charges_may_be_stable": true, "transition_levels": [{"charges": "0/-2", "above_valence_band_eV": 3.05, "below_conduction_band_eV": 1.75}], "formation_energy_with_fermi_level_at_valence_band_top_eV": {"0": 1.2, "-1": 4.6, "-2": 7.31}, "formation_energy_with_fermi_level_in_mid_gap_eV": 1.2, "growth_for_these_energies": {"favours_the_defect": "most", "chemical_potentials_from_elements_at_0_K_eV": {"Te": -1.05, "Mo": -5.21}, "in_equilibrium_with": ["O₂ gas at 1000 K and 1 bar", "solid Zn₂Te₃O₈ from the Materials Project", "solid Zn₃TeO₆ from the Materials Project"]}, "opposite_growth": {"chemical_potentials_from_elements_at_0_K_eV": {"Te": 0.0, "Mo": -3.44}, "in_equilibrium_with": ["elemental Te", "solid ZnO from the Materials Project", "solid ZnMoO₄ from the Materials Project"], "adds_to_formation_energy_eV": 0.72}, "capture_of_a_carrier": {"charge_before": -2, "captures": "hole", "zero_phonon_line_eV": 2.71, "relaxation_energy_eV": 0.91, "mean_phonon_energy_meV": 40, "huang_rhys_factor": 23.1, "classical_barrier_to_nonradiative_capture_eV": 0.89, "emission_peak_if_radiative_eV": 1.8, "emission_width_at_300_K_eV": 0.56}}, "structure": {"cell": {"a": 5.163, "b": 8.43, "c": 7.267, "beta": 99.53}, "sites": [["Zn", "2a", 0.0233, 0, 0.2616], ["Zn", "2a", 0.4476, 0.176, 0.9859], ["Mo", "2a", 0.4227, 0.67, 0.4832], ["Te", "2a", 0.0141, 0.8886, 0.8574], ["O", "2a", 0.1882, 0.346, 0.954], ["O", "2a", 0.2057, 0.6972, 0.8689], ["O", "2a", 0.2212, 0.5204, 0.5522], ["O", "2a", 0.2454, 0.8484, 0.4473], ["O", "2a", 0.2522, 0.9891, 0.0487], ["O", "2a", 0.2872, 0.1935, 0.3453], ["O", "2a", 0.4966, 0.1096, 0.7337]], "relaxed_in": "r²SCAN", "starting_structure": "a measured one from the Crystallography Open Database"}, "ground_state": {"method": "r²SCAN", "program": "our DFT code", "energy_above_hull_meV_per_atom": 0, "magnetic_order": "none"}, "notes_on_the_results": {"notes": ["Aligned by the mean electrostatic potential, HSE06's valence-band top lies 0.64 eV below r²SCAN's, and its conduction-band bottom 0.35 eV above r²SCAN's, whose gap is 3.81 eV with the supercell's settings. These values leave out spin–orbit coupling, which hardly changes the ground state's gap. Unless it is said below, a deep level stays put while those edges move, so its depth changes by that edge's shift.", "The formation energies and levels are from single points in our DFT code with r²SCAN, at the same k-point, on the structures that VASP relaxed: the perfect cell's and the defect's at charges of +2, 0, −1 and −2, and also as the trapped hole distorts it. The elements' energies are our DFT code's too, as the chemical potentials are. The structures, the spins, the orbitals that decide which states count and the relaxation that follows a capture are VASP's. So are r²SCAN's own gap and band edges above, and the energy by which the perfect crystal traps a carrier, which therefore compares only roughly with the energies here.", "The level (0/−2) takes more than one electron at once (negative U), and there the charge −1 lies 0.34 eV higher.", "At a charge of 0, it has 4 O at 1.82 Å, where Mo had 4 O at 1.76 to 1.79 Å. At a charge of −2, it has 4 O at 1.86 to 2.26 Å, where Mo had 4 O at 1.76 to 1.79 Å, and lies 0.3 Å off the site, and one O atom has moved 1.0 Å off its site. At a charge of +1 the defect has the localised hole. 26% of its orbital is on one O, with 26% on one Te and 18% in all on two more O nearby. The first O's bond to Te, of 1.90 Å, lengthens by 0.02 Å, and its 2 bonds to Zn, of 1.97 to 2.10 Å, lengthen by between 0.02 and 0.07 Å. The O moves 0.18 Å relative to those neighbours. Another bond of 2.53 Å, between one O and one Te, shortens by 0.41 Å.", "At a charge of −2 the defect can capture a hole from the valence-band top, which frees 2.71 eV. The atoms then move, by 4.2 amu^½ Å in mass-weighted distance, and give 0.91 eV to phonons, so the emission peaks at 1.80 eV. Of that relaxation, 0.24 eV is the correction for the cell's size, mostly for the ions' polarisation beyond it. The motion and its forces are only those within the cell. By the forces that set off that motion, the phonons' mean energy is 40 meV, and so the Huang–Rhys factor is 23. That makes the band 0.45 eV wide at half its height in the cold, and 0.56 eV at 300 K. The two states' parabolas cross 0.89 eV up, which is the classical barrier to capture without light. Any error in HSE06's gap passes into these energies. This capture is at the level (−1/−2), 2.71 eV above the valence-band top and 2.09 eV below the conduction-band bottom. That isn't among the levels above, since the state at a charge of −1 misses being stable by 0.34 eV where it comes nearest. In that state, with one unpaired electron and 77% of the atoms' spin on two O and one Te, it has 4 O at 1.84 to 2.02 Å, where Mo had 4 O at 1.76 to 1.79 Å. Stiff modes rule the phonons' mean energy, so the Huang–Rhys factor is a lower bound. The hole is taken from its band's edge, though by this method it first traps itself in this crystal, by 0.62 eV, which would lower the zero-phonon line by as much. In our tests in GaN, this method's emission peaks were 0.15 to 0.9 eV too low.", "These further numbers aren't settled. A state at a charge of +2 isn't counted, since this method can't put a further, loosely held hole on the same footing as the trapped first one. If it is counted, then by r²SCAN's own states, at +2, 0, −1 and −2, without the trapped one, (+2/0) lies 0.54 eV above the valence-band top.", "A hole traps itself beside it by 0.75 eV, and in the perfect crystal by 0.62 eV, both by VASP, so the defect hardly binds it, and the energy and levels at a charge of +1 aren't counted.", "These numbers aren't settled, and are only for information. With the Fermi level at the valence-band top, the formation energy came out at 0.47 eV at a charge of +1. A localised carrier's energy is from an orbital of the distorted cell without it, and moves with its band edge from r²SCAN to HSE06. Counted from the valence-band top, the runs put the level (+1/0) at 0.73 eV.", "O₂ is taken as no richer than at 1000 K and 1 bar, and all else is at 0 K. With the Fermi level less than 1.14 eV below the conduction-band bottom its energy is below zero, so it would form until it had pushed the Fermi level back."]}, "run_times": {"this_property": ["Our DFT code, r²SCAN single point (22 atoms, 36 k-points): 15 s on 4 vCPUs (AMD EPYC).", "Our DFT code, HSE06 single point with band energies (22 atoms, 20 k-points, bands at 1 k-point): 78 s on 16 vCPUs (AMD EPYC).", "Our DFT code, r²SCAN single point with band energies (22 atoms, 72 k-points, bands at 4 k-points): 12 s on 16 vCPUs (AMD EPYC).", "Our DFT code, r²SCAN DFPT Γ-point phonons, permittivity and Born charges with their ground state (22 atoms, 36 k-points, further k-points of its own for the field's response): 92 s on 16 vCPUs (AMD EPYC).", "pydefect, finite-size charge corrections, 26 runs: 2 to 5 s each on 4 vCPUs (AMD EPYC), summing to 69 s.", "Our DFT code, r²SCAN single point, 6 runs (66 atoms, 1 k-point): from 37 s (charged cell) to 1.8 min (spin-polarised, charged cell) on 4 vCPUs (Intel Xeon), summing to 5.9 min.", "Our DFT code, r²SCAN single point with band energies (22 atoms, 72 k-points, bands at 13 k-points): 92 s on 4 vCPUs (Intel Xeon).", "Its runs, timed or not, include those on the perfect crystal, and any on an element, but not those behind its hull of competing phases."]}}